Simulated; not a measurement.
{"formula": "ZnBeS2", "space_group": "Pmc2_1", "property": "elastic stiffness", "method": {"name": "r²SCAN, from the stresses under strains of about 1% with the atoms relaxed, at 0 K", "program": "dft", "known_error": "In our tests of r²SCAN on semiconductors and insulators without moments, the bulk modulus was typically 6% from the measured one (167 crystals), and the shear modulus 4%, mostly too high (57)."}, "notes": ["The constants are the independent ones, in Voigt's notation, with x along a and y in the plane of a and b.", "The first three moduli are a polycrystal's, as Hill's means of Reuss's and Voigt's bounds, and they give the sound speeds and the Debye temperature. The hydrostatic bulk modulus is a single crystal's, in the limit of zero pressure. The minimum conductivity is Cahill's estimate of what vibrations alone would carry in the same solid fully disordered, at high temperature, and isn't the crystal's.", "An elastically stable crystal can still have unstable vibrations.", "The remaining notes are on the crystal's structure and ground state.", "The gap in r²SCAN is typically 20 to 30% too narrow, by our tests."], "structure": {"cell": {"a": 3.6, "b": 6.298, "c": 5.957}, "sites": [["Zn", "2a", 0, 0.1714, 0], ["Be", "2b", 0.5, 0.34, 0.4966], ["S", "2a", 0, 0.1832, 0.3898], ["S", "2b", 0.5, 0.3544, 0.8529]], "relaxed_in": "r²SCAN", "starting_structure": "a calculated one from the Alexandria database"}, "values": {"bulk_modulus_GPa": 86.7, "shear_modulus_GPa": 48.4, "young_modulus_GPa": 122, "poisson_ratio": 0.26, "elastically_stable": true, "elastic_constants_GPa": {"C11": 150, "C12": 57.3, "C13": 40.9, "C22": 159, "C23": 44.9, "C33": 187, "C44": 42.0, "C55": 40.7, "C66": 45.9}, "density_g_per_cm3": 3.41, "hydrostatic_bulk_modulus_GPa": 86.6, "bulk_modulus_bounds_GPa": [86.6, 86.9], "shear_modulus_bounds_GPa": [47.5, 49.2], "universal_anisotropy_index": 0.18, "bulk_over_shear_modulus": 1.79, "young_moduli_along_x_y_z_GPa": [126, 132, 169], "linear_compressibilities_along_x_y_z_per_TPa": [4.27, 3.76, 3.52], "longitudinal_sound_speed_km_per_s": 6.66, "transverse_sound_speed_km_per_s": 3.77, "mean_sound_speed_km_per_s": 4.19, "debye_temperature_K": 486, "minimum_lattice_thermal_conductivity_W_per_m_K": 1.2}, "ground_state": {"method": "r²SCAN", "program": "dft", "energy_above_hull_meV_per_atom": 26, "magnetic_order": "none"}, "run_times": {"this_property": ["r²SCAN relaxation in a fixed cell for the elastic constants, 6 runs (8 atoms, 144 k-points, 4 steps): 8 to 10 s each on 16 vCPUs (AMD EPYC), summing to 54 s.", "r²SCAN relaxation in a fixed cell for the elastic constants (8 atoms, 144 k-points, 2 steps): 11 s on 4 vCPUs (AMD EPYC).", "Together these used 15 vCPU-minutes."]}}